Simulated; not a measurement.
{"formula": "Ti4GePN2", "space_group": "P-6m2", "property": "relaxed structure and formation energy", "method": {"name": "r²SCAN", "program": "dft", "known_error": "On compounds other than oxides and halides in our tests, it missed measured formation enthalpies by 0.06 eV per atom and volumes by 1.6% on average. Its competing phases and elements may have used any of our builds. Put on one zero, their energies agreed within 0.13 meV per atom in nine of ten, but about one magnetic run in fifty ended in another state."}, "notes": ["A learned potential took the relaxation's first steps, and DFT finished it. No distortion of lower symmetry was looked for, except any that an order of spins or orbitals brings, so the crystal may be unstable against one.", "The hull is built from a list of measured and predicted phases of these elements, in the same method. Most of those were relaxed by a learned potential and then loosely by DFT, which in a few left the potential's cell as it was.", "In our tests the cohesive energies of 22 transition metals missed by 0.4 eV per atom on average, and a compound carries its elements' errors in proportion.", "The states at the Fermi level are averaged over about 0.1 eV.", "A label such as Ti1 counts that element's sites, in the structure's order.", "Our list of phases has no other structure of this formula, so none was compared."], "values": {"formation_energy_eV_per_atom": -1.425, "energy_above_hull_meV_per_atom": 49, "cohesive_energy_eV_per_atom": 5.87, "band_gap_eV": 0.0, "states_at_fermi_level_per_eV_per_atom": 0.37, "unenhanced_sommerfeld_coefficient_mJ_per_K2_per_mol_of_atoms": 0.87, "density_g_per_cm3": 5.38, "volume_Å3_per_atom": 12.47, "magnetic_order": "none", "dimensions_of_bonding": 3, "is_polar": false, "nearest_neighbours_Å": {"Ti–N": 2.1, "Ti–P": 2.48, "Ti–Ge": 2.71}, "neighbours": {"Ti1": "3 N at 2.13 Å, 3 P at 2.48 Å and 10 Ti (3 at 2.88, 6 at 3.10 and 1 at 3.44 Å) [TiN₃P₃ octahedron, angles 77 to 94°]", "Ti2": "3 N at 2.10 Å, 3 Ge at 2.71 Å and 9 Ti (3 at 2.88 and 6 at 3.10 Å)", "Ge": "6 Ti at 2.71 Å and 6 Ge at 3.10 Å [anticuboctahedron]", "P": "6 Ti at 2.48 Å", "N": "6 Ti (3 at 2.10 and 3 at 2.13 Å)"}, "lowest_mixture_of_other_formulas": [{"formula": "TiN", "space_group": "Fm-3m", "share_of_atoms": 0.438, "formation_energy_eV_per_atom": -1.943, "structure_is_from": "the Materials Project"}, {"formula": "Ti5Ge3N", "space_group": "P6_3/mcm", "share_of_atoms": 0.281, "formation_energy_eV_per_atom": -1.053, "structure_is_by_analogy": true}, {"formula": "TiP", "space_group": "P6_3/mmc", "share_of_atoms": 0.25, "formation_energy_eV_per_atom": -1.314, "structure_is_from": "the Materials Project"}, {"formula": "Ge", "share_of_atoms": 0.031}], "energy_above_that_mixture_meV_per_atom": 49}, "structure": {"cell": {"a": 3.097, "c": 12.012}, "sites": [["Ti", "2g", 0, 0, 0.357], ["Ti", "2h", "1/3", "2/3", 0.1693], ["Ge", "1a", 0, 0, 0], ["P", "1d", "1/3", "2/3", 0.5], ["N", "2i", "2/3", "1/3", 0.2609]], "relaxed_in": "r²SCAN", "before_relaxation": {"source": "a calculated one from the Open Quantum Materials Database", "space_group": "P-6m2", "cell": {"a": 3.092, "c": 12.098}, "sites": [["Ti", "2g", 0, 0, 0.3567], ["Ti", "2h", "1/3", "2/3", 0.1695], ["Ge", "1a", 0, 0, 0], ["P", "1d", "1/3", "2/3", 0.5], ["N", "2i", "2/3", "1/3", 0.2608]]}}, "notes_on_the_results": {"notes": ["Through its 3 P and 3 N, Ti1 shares a face with 1 Ti, edges with 9 Ti, and corners with 9 Ti (Ti–N/P–Ti 138 to 179°). Through its 3 N, Ti2 shares edges with 3 Ti, and corners with 9 Ti (Ti–N–Ti 95 to 179°). That count leaves out Ge.", "The formation energy is relative to ω-Ti (lower in r²SCAN than its usual form), diamond Ge, black P (measured enthalpies usually start from red P or else from white P, which lies higher) and N₂ molecules.", "No lower state came from starting with parallel spins."]}, "run_times": {"relaxation_and_ground_state": ["The learned potential PET-MAD, first guess at the structure, which DFT may not use (8 atoms): 13 s on 4 vCPUs (Intel Xeon).", "r²SCAN single point, 5 runs (8 atoms): from 6 s (363 k-points, light settings) to 11 s (363 k-points, spin-polarised, light settings) on 4 vCPUs (AMD EPYC), summing to 43 s.", "r²SCAN relaxation (8 atoms, 576 k-points, 6 steps): 18 s on 4 vCPUs (AMD EPYC).", "r²SCAN relaxation (8 atoms, 1,024 k-points, 4 steps): 9 s on 16 vCPUs (AMD EPYC).", "r²SCAN single point with band energies (8 atoms, 676 k-points, bands at 204 k-points): 18 s on 4 vCPUs (AMD EPYC).", "Together these used 8.5 vCPU-minutes."]}}